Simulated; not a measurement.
{"formula": "AuGa2", "space_group": "Fm-3m", "property": "the elastic constants, and the bulk, shear and Young's moduli", "method": {"name": "small strains, starting from the crystal as relaxed in vdW-DF2", "program": "VASP 6.6.1", "run_in": "vdW-DF2", "as_run": ["VASP strained the relaxed crystal, in vdW-DF2."], "in_general": "The cell is strained slightly along each independent direction, its atoms are relaxed, and the elastic constants are read from the stresses, in the ground state's own method and magnetic order. The moduli are Hill's means for a dense polycrystal at 0 K. They say how a perfect crystal gives at first, and nothing of when it yields or breaks. Our DFT code, VASP or ABINIT gives the forces and stresses, and our own scripts fit the constants to them. Outside our DFT code they also relax the atoms, and they correct VASP's stress for its cutoff."}, "notes": ["VASP strained the relaxed crystal, in vdW-DF2."], "structure": {"cell": {"a": 6.627}, "sites": [["Au", "4a", 0, 0, 0], ["Ga", "8c", 0.25, 0.25, 0.25]], "relaxed_in": "vdW-DF2", "starting_structure": "a measured one from the Crystallography Open Database"}, "values": {"bulk_modulus_in_GPa": 30, "shear_modulus_in_GPa": 8, "Young's_modulus_in_GPa": 23}, "notes_on_the_results": {"notes": ["Elastic constants in GPa (atoms relaxed under strains of about 2%): C₁₁ = 38.9, C₁₂ = 25.5, C₄₄ = 9.5.", "A polycrystal, by Hill's mean: bulk modulus 29.9 GPa, shear modulus 8.2 GPa, Young's modulus 22.6 GPa, Poisson's ratio 0.37."]}, "run_times": {"this_calculation": ["The learned potential PET-OMat, finite-difference Hessian to precondition DFT's relaxation, 2 runs (3 atoms): 10 s each on 4 vCPUs (AMD EPYC).", "VASP, vdW-DF2 relaxation in a fixed cell for the elastic constants, 2 runs (3 atoms, 16×16×16 k-mesh, 3 steps): 5.4 to 7.8 min each on 16 vCPUs (AMD EPYC).", "Together these used 3.6 vCPU-hours."]}}